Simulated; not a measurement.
{"formula": "Ca3Au4Ge4", "space_group": "Immm", "property": "orbital make-up of the electronic states", "method": {"name": "r²SCAN, with Löwdin's projections of the states", "program": "our DFT code", "known_error": "In our tests on 61 crystals, our DFT code and VASP agreed within 0.05 eV on a centre and 1 point on a share nine times in ten, but another choice of orbitals often changes a share by 10 to 60% of itself, and typically moves a centre by 0.1 eV, or by 0.3 for an early metal's d and 0.7 for a metal's p."}, "notes": ["Our DFT code projects the states on free atoms' orbitals, made orthogonal by Löwdin's method, and our own script averages over energy, so counts and shares are approximate.", "A shell's centre is the mean energy of the middle 80% of its filled states, over all its element's atoms, and its marks are the means around their 10% and 90% points. Its count includes its share of the bonds, so a formally empty shell has one too.", "Energies are from the Fermi level, and states are counted down to −12 eV, or −17 for Ge 4s and Ge 4p. A shell may have gaps between its marks, so its centre is a mean and needn't be a level. Weight in a distant band can pull a mark far out, and the centre too.", "Densities of states are of both spins, and are converged to about 5%, except beside narrow peaks and in dips. Those at the Fermi level are averaged over about 0.1 eV, so beside a steep edge they take in its tail.", "The rest of the states lies in shells that aren't named, such as most elements' outer s, or in no orbital, as between the atoms. Most metals' empty p shells aren't projected on, so their neighbours' counts and shares take in part of that weight.", "The empty d shell of Ca is projected on for the shares, and not for the counts.", "The d shell of Ca is wide enough to take in part of the neighbours' states, so its weight at the Fermi level can be too high.", "These states are calculated without spin–orbit coupling, which would split Au 5d."], "structure": {"cell": {"a": 4.231, "b": 4.392, "c": 25.665}, "sites": [["Ca", "2a", 0, 0, 0], ["Ca", "4j", 0.5, 0, 0.352], ["Au", "4i", 0, 0, 0.2533], ["Au", "4j", 0.5, 0, 0.0943], ["Ge", "4i", 0, 0, 0.4527], ["Ge", "4j", 0.5, 0, 0.1917]], "relaxed_in": "r²SCAN", "starting_structure": "a calculated one from the Open Quantum Materials Database"}, "values": {"filled_shells": {"Au 5d": {"electrons_per_atom": 9.7, "centre_eV": -5.08, "lower_mark_eV": -6.3, "upper_mark_eV": -3.5}, "Ge 4s": {"electrons_per_atom": 1.6, "centre_eV": -8.75, "lower_mark_eV": -10.7, "upper_mark_eV": -2.7}, "Ge 4p": {"electrons_per_atom": 3.5, "centre_eV": -2.99, "lower_mark_eV": -6.5, "upper_mark_eV": -0.4}}, "states_at_the_fermi_level_per_eV_per_atom": 0.42, "mean_states_per_eV_per_atom_in_ranges_from_the_fermi_level": {"−1.5 to 0 eV": 0.45, "−0.3 to 0 eV": 0.46, "0 to 0.3 eV": 0.38, "0 to 1.5 eV": 0.29}, "shares_at_the_fermi_level_percent": {"Ge 4p": 50, "Ca 3d": 22, "Au 5d": 11, "Ge 4s": 3, "the rest": 14}, "states_at_the_fermi_level_per_eV_per_atom_of_its_element": {"Ca 3d": 0.33, "Au 5d": 0.13, "Ge 4s": 0.039, "Ge 4p": 0.57}}, "ground_state": {"method": "r²SCAN", "program": "our DFT code", "energy_above_hull_meV_per_atom": 49, "magnetic_order": "none"}, "notes_on_the_results": {"notes": ["Within 1.5 eV of the Fermi level the density of states, per eV and atom and averaged over about 0.1 eV, is highest (0.47) at −0.40 eV. Within 1.5 eV of the Fermi level it is lowest (0.23) at +1.30 eV."]}, "run_times": {"this_property": ["Our DFT code, r²SCAN single point with density of states, 2 runs (11 atoms, 9×9×9 k-mesh, 16×16×16 k-mesh for the density of states): 76 s to 1.7 min each on 16 vCPUs (Intel Xeon).", "Of these, the runs added for the analysis of the shells (methods run: r²SCAN) used 20 vCPU-minutes.", "Of these, the runs added for the analysis of the Fermi level (methods run: r²SCAN) used 27 vCPU-minutes.", "A calculation may also rest on runs that weren't added for it."]}}